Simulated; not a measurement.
{"material": "amorphous Ta₅₃Si₂₅Hf₂₂ oxide", "family": "optical oxide films and glasses", "design": {"base": "Ta", "second": "Si", "second_percent": 25, "third": "Hf", "third_percent": 22, "fourth": null, "fourth_percent": 0}, "nominal_atomic_percent": {"Hf": 6.74, "O": 69.37, "Si": 7.66, "Ta": 16.23}, "method": "One cell of this glass, which learned potentials quenched from the melt and DFT then relaxed. One cell's values scatter about the glass's. Springs kept the hot anions from pairing. So fast a quench leaves more disorder than a real glass has, and the composition may really crystallise or unmix. VASP then calculated the cells in r²SCAN+rVV10 at one k-point, without spin. A cell counts as relaxed if no force is over 0.15 eV/Å. A learned potential proposes how the ions follow a strain or a field, and directions in which it slides are pinned. That can leave one cell's modulus a fifth too high. The moduli are Voigt's averages, an upper bound. Neighbours are counted within 1.32 times the cation's usual distance to its three nearest anions, and their means are over the cations. The mean bond length averages each kind of bond's median. The formation energy is from the elements' crystals and molecules, whose runs had their own cutoff and k-meshes, with no correction. The electrons' responses are plain r²SCAN's. The spectrum is of independent electrons on a finer mesh, with the empty bands raised by HSE06's shift. Tauc's line is fitted where α is 30,000 to 200,000 per cm, and no gap is given where it ends well below the cells' lowest transitions. The index is at 633 nm, from ε∞ in a finite field, with that spectrum's dispersion.", "check_against_measurements": {"summary": "Against measurements on dense films and bulk glasses of oxides and oxynitrides, this method's mean error, and its root-mean-square error in a change, were: density 1% low and 5% (45 cases); Young's modulus 18% low and 21% (29 cases); index 1% high and 3% (34 cases); dielectric constant κ 3% low and 37% (76 cases); Tauc gap 13% low and 23% (31 cases, and 1 with no value). Over amorphous materials of all sorts, they were 1% high and 2% for 50 bond lengths, and 1% high and 13% for 53 coordination numbers. No formation energy or thermal conductivity was compared.", "properties": {"density": {"bar": "met", "least_change_taken_as_resolved": "12%"}, "Young's modulus": {"bar": "missed, with an error in a change of 21% (23% among films), against a bar of 11% and 64% for predicting no change", "least_change_taken_as_resolved": "26%"}, "refractive index": {"bar": "missed, with an error in a change of 4.1% among films, against a bar of 3.5% and 19% for predicting no change", "least_change_taken_as_resolved": "7%"}, "dielectric constant κ": {"bar": "missed, with an error in a change of 37% (45% among films), against a bar of 15% and 90% for predicting no change", "least_change_taken_as_resolved": "57%"}, "Tauc gap": {"bar": "missed, with an error in a change of 23%, against a bar of 9% and 39% for predicting no change", "least_change_taken_as_resolved": "26%"}, "mean bond length": {"bar": "missed, with an error in a change of 2.7% among films, against a bar of 2% and 22% for predicting no change", "least_change_taken_as_resolved": "4%"}, "mean coordination number": {"bar": "missed, with an error in a change of 13% (15% among films), against a bar of 10% and 69% for predicting no change", "least_change_taken_as_resolved": "17%"}}}, "atoms_in_the_cell": {"Hf": 7, "O": 68, "Si": 7, "Ta": 16}, "density_g_per_cm3": 6.896, "youngs_modulus_gpa": 105.282, "mean_coordination": 5.367, "mean_bond_length_angstrom": 1.936, "formation_energy_ev_per_atom": -3.157, "static_dielectric_constant": 12.653, "refractive_index": 1.971, "tauc_gap_ev": 5.0, "bulk_modulus_gpa": 72.849, "shear_modulus_gpa": 41.808, "electronic_dielectric_constant": 3.758, "hse06_gap_between_levels_at_gamma_ev": 4.872, "failures": [], "structure_from_the_learned_potential": {"cubic_cell_side_angstrom": 10.992, "positions_angstrom": {"Hf": [[0.65, 10.243, 6.616], [8.579, 8.401, 8.505], [5.963, 5.523, 9.068], [4.067, 3.544, 0.019], [3.012, 7.184, 7.237], [1.809, 0.182, 3.26], [5.313, 7.585, 2.67]], "O": [[0.931, 3.319, 7.631], [1.136, 1.792, 2.171], [6.626, 1.506, 3.159], [1.328, 10.241, 10.41], [5.022, 0.625, 4.768], [1.951, 4.069, 10.096], [3.696, 0.546, 2.434], [5.444, 0.554, 9.4], [8.799, 0.919, 1.553], [4.185, 8.61, 6.402], [7.433, 5.431, 5.1], [2.284, 4.124, 4.101], [10.757, 7.627, 3.553], [2.061, 6.332, 2.819], [2.217, 10.256, 7.966], [2.229, 9.212, 2.733], [7.304, 6.903, 7.993], [3.313, 1.703, 8.427], [7.051, 6.919, 2.187], [4.498, 5.432, 3.311], [7.917, 2.663, 10.754], [6.096, 4.924, 7.079], [0.501, 0.921, 7.816], [0.405, 1.705, 10.221], [0.336, 5.562, 5.241], [7.2, 9.232, 9.853], [9.512, 5.937, 1.396], [7.453, 1.234, 5.633], [10.35, 3.624, 0.576], [9.273, 3.926, 6.531], [9.421, 6.855, 6.747], [8.341, 8.994, 1.227], [6.13, 0.627, 0.948], [4.318, 9.052, 10.326], [8.343, 3.701, 2.303], [5.573, 3.292, 4.956], [5.672, 7.192, 4.747], [5.635, 3.293, 1.173], [4.493, 6.95, 8.664], [1.736, 0.007, 5.177], [7.915, 4.541, 8.791], [9.325, 2.184, 8.378], [2.779, 4.09, 1.556], [1.869, 5.69, 7.976], [10.59, 4.775, 9.228], [0.241, 2.856, 5.052], [9.561, 7.68, 10.172], [1.333, 8.094, 6.208], [6.759, 9.391, 5.824], [8.248, 10.2, 3.77], [4.384, 5.476, 10.518], [5.203, 3.303, 9.28], [10.875, 8.861, 1.054], [10.935, 10.55, 3.054], [10.005, 9.178, 5.647], [1.618, 7.28, 0.326], [4.981, 9.295, 3.884], [3.862, 5.752, 6.061], [8.409, 10.141, 7.589], [2.868, 1.821, 10.956], [10.025, 0.673, 5.951], [10.89, 4.396, 2.974], [3.998, 7.297, 1.256], [5.54, 1.864, 7.077], [2.123, 7.923, 9.129], [7.022, 6.397, 10.566], [5.651, 9.392, 1.587], [10.684, 9.019, 8.42]], "Si": [[2.967, 4.989, 2.909], [5.893, 1.765, 5.5], [0.691, 4.233, 4.379], [5.387, 8.7, 5.383], [1.138, 4.509, 8.734], [4.926, 1.845, 8.526], [9.728, 4.403, 1.885]], "Ta": [[3.522, 7.304, 10.433], [9.297, 10.301, 2.24], [8.341, 10.559, 5.762], [8.099, 5.373, 6.828], [1.214, 2.689, 0.567], [5.414, 5.18, 5.209], [5.826, 10.149, 10.665], [1.878, 0.673, 9.129], [8.251, 7.172, 0.722], [10.771, 7.39, 5.448], [10.496, 2.405, 6.763], [9.203, 3.456, 9.657], [7.221, 2.321, 1.548], [5.37, 0.036, 2.875], [0.513, 8.59, 10.108], [1.124, 7.879, 2.207]]}}, "structure_relaxed_by_dft": {"cubic_cell_side_angstrom": 10.935, "positions_angstrom": {"Hf": [[0.665, 10.175, 6.591], [8.544, 8.352, 8.397], [5.924, 5.477, 9.025], [4.034, 3.508, 0.002], [3.001, 7.159, 7.193], [1.819, 0.197, 3.268], [5.286, 7.531, 2.664]], "O": [[0.942, 3.281, 7.579], [1.123, 1.796, 2.182], [6.592, 1.515, 3.166], [1.288, 10.205, 10.383], [5.02, 0.577, 4.75], [1.942, 4.049, 10.039], [3.685, 0.567, 2.412], [5.419, 0.552, 9.354], [8.803, 0.967, 1.596], [4.152, 8.6, 6.372], [7.399, 5.39, 5.059], [2.305, 4.088, 4.094], [10.662, 7.576, 3.549], [2.057, 6.318, 2.843], [2.226, 10.199, 7.952], [2.24, 9.173, 2.732], [7.241, 6.846, 7.956], [3.293, 1.712, 8.375], [7.054, 6.915, 2.213], [4.5, 5.403, 3.269], [7.877, 2.619, 10.696], [6.048, 4.88, 7.034], [0.488, 0.9, 7.772], [0.358, 1.748, 10.153], [0.34, 5.505, 5.245], [7.128, 9.115, 9.756], [9.5, 5.972, 1.392], [7.459, 1.255, 5.584], [10.278, 3.642, 0.573], [9.238, 3.893, 6.489], [9.379, 6.813, 6.774], [8.24, 9.027, 1.161], [6.155, 0.608, 0.953], [4.256, 9.021, 10.265], [8.289, 3.743, 2.309], [5.518, 3.262, 4.891], [5.647, 7.149, 4.737], [5.591, 3.28, 1.18], [4.468, 6.92, 8.616], [1.779, 0.014, 5.178], [7.857, 4.483, 8.732], [9.249, 2.127, 8.304], [2.749, 4.077, 1.541], [1.856, 5.664, 7.917], [10.518, 4.755, 9.158], [0.251, 2.795, 4.997], [9.499, 7.653, 10.085], [1.344, 8.056, 6.156], [6.756, 9.307, 5.826], [8.172, 10.124, 3.729], [4.35, 5.432, 10.455], [5.194, 3.277, 9.232], [10.761, 8.823, 1.073], [10.892, 10.473, 3.088], [9.929, 9.107, 5.633], [1.587, 7.259, 0.349], [4.97, 9.237, 3.858], [3.825, 5.744, 6.004], [8.378, 10.136, 7.569], [2.816, 1.791, 10.896], [10.005, 0.633, 5.885], [10.86, 4.383, 2.952], [3.966, 7.232, 1.251], [5.535, 1.858, 7.02], [2.071, 7.872, 9.082], [6.992, 6.321, 10.535], [5.591, 9.319, 1.563], [10.638, 8.983, 8.345]], "Si": [[2.96, 4.969, 2.897], [5.888, 1.753, 5.439], [0.707, 4.188, 4.365], [5.367, 8.662, 5.368], [1.125, 4.483, 8.672], [4.908, 1.829, 8.459], [9.677, 4.434, 1.885]], "Ta": [[3.484, 7.265, 10.376], [9.266, 10.254, 2.221], [8.314, 10.502, 5.724], [8.054, 5.331, 6.801], [1.181, 2.709, 0.584], [5.392, 5.147, 5.173], [5.8, 10.075, 10.6], [1.855, 0.686, 9.105], [8.2, 7.176, 0.713], [10.714, 7.33, 5.438], [10.443, 2.364, 6.717], [9.162, 3.4, 9.593], [7.19, 2.332, 1.559], [5.354, 0.023, 2.851], [0.48, 8.549, 10.058], [1.102, 7.853, 2.219]]}}, "run_times": ["melt and quench on the learned potential PET-MAD-S 1.6 (with VASP's single points, to correct its pressure), 6 runs (98 to 101 atoms): 5,928 to 7,051 s each on 4 vCPUs (AMD EPYC).", "r²SCAN+rVV10 relaxation in VASP, 6 runs (98 to 101 atoms): 376 to 1,154 s each on 16 vCPUs (AMD EPYC, Intel Xeon).", "r²SCAN response to a field in VASP, 4 runs (98 to 101 atoms): 1,609 to 3,126 s each on 16 vCPUs (AMD EPYC, Intel Xeon).", "r²SCAN response to a field in VASP (again, by damped steps, as the Born charges had missed their sum rule) (101 atoms): 1,996 s on 16 vCPUs (Intel Xeon).", "r²SCAN+rVV10 force constants in VASP, 4 runs (98 to 101 atoms): 703 to 1,153 s each on 16 vCPUs (AMD EPYC, Intel Xeon).", "r²SCAN+rVV10 elastic constants in VASP, 6 runs (98 to 101 atoms): 938 to 1,297 s each on 16 vCPUs (AMD EPYC, Intel Xeon).", "HSE06 levels in VASP, 4 runs (98 to 101 atoms): 173 to 264 s each on 16 vCPUs (AMD EPYC).", "r²SCAN optical spectrum in VASP, 4 runs (98 to 101 atoms): 646 to 1,151 s each on 16 vCPUs (AMD EPYC, Intel Xeon)."]}